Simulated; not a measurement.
{"formula": "MoNi6Al", "space_group": "P4/mmm", "property": "electric field gradients and quadrupole couplings", "method": {"name": "r²SCAN", "program": "our DFT code", "known_error": "In our tests on 74 crystals, 83 quadrupole couplings of various elements lay typically 10% from the measured ones, and within 25% four times in five, though small ones can be far off."}, "notes": ["The gradients are for atoms at rest. Vzz is the tensor's principal value of largest size. A coupling is the size of eQVzz/h, for the isotope's tabulated quadrupole moment Q (Stone, IAEA, INDC(NDS)-0833, 2021). A site's number counts its element's sites in the structure's order."], "caution": "Some of these results are doubtful; see the notes after them.", "values": {"sites": {"Mo": {"Vzz_1e21_V_per_m2": 3.96, "asymmetry": 0.0, "isotope": "95Mo", "quadrupole_coupling_size_MHz": 2.1, "highest_NQR_line_MHz": 0.631}, "Ni1": {"Vzz_1e21_V_per_m2": -2.71, "asymmetry": 0.0, "isotope": "61Ni", "quadrupole_coupling_size_MHz": 10.6, "highest_NQR_line_MHz": 5.32}, "Ni2": {"Vzz_1e21_V_per_m2": -2.87, "asymmetry": 0.0, "isotope": "61Ni", "quadrupole_coupling_size_MHz": 11.2, "highest_NQR_line_MHz": 5.62}, "Ni3": {"Vzz_1e21_V_per_m2": -2.91, "asymmetry": 0.27, "isotope": "61Ni", "quadrupole_coupling_size_MHz": 11.4, "highest_NQR_line_MHz": 5.77}, "Al": {"Vzz_1e21_V_per_m2": 0.05, "asymmetry": 0.0, "Vzz_axis": "along c", "isotope": "27Al", "quadrupole_coupling_size_MHz": 0.16, "highest_NQR_line_MHz": 0.048}}}, "structure": {"cell": {"a": 3.561, "c": 7.109}, "sites": [["Mo", "1a", 0, 0, 0], ["Ni", "1c", 0.5, 0.5, 0], ["Ni", "1d", 0.5, 0.5, 0.5], ["Ni", "4i", 0, 0.5, 0.2502], ["Al", "1b", 0, 0, 0.5]], "relaxed_in": "r²SCAN", "starting_structure": "a calculated one from the Alexandria database"}, "ground_state": {"method": "r²SCAN", "program": "our DFT code", "energy_above_hull_meV_per_atom": 24, "magnetic_order": "none"}, "notes_on_the_results": {"notes": ["By Löwdin's projections, Al's p orbital along the axis of Vzz holds 0.91 electrons, and the two across it 0.87 each on average. These counts move charge from anions to cations, so they compare only between sites with like neighbours, and to about 0.03 electron. In our tests an imbalance of under 0.2 electron followed the gradient poorly.", "The gradient at Ni1, Ni2 and Ni3 is less sure than the known error says. In our repeats of gradients over 0.3 × 10²¹ V/m² that passed our other checks, our DFT code's and VASP's sizes differed by over a quarter at 17 of 48 sites of Ni and 12 of 44 of Ir, against 4% of all others.", "At Mo, Ni1, Ni2 and Ni3, a coarser mesh of k-points may change the gradient by up to a quarter, or by 0.04 × 10²¹ V/m² where it is small."]}, "run_times": {"this_property": ["Our DFT code, r²SCAN single point with electric field gradients (8 atoms, 4,096 k-points): 20 s on 16 vCPUs (AMD EPYC).", "Our DFT code, r²SCAN single point with electric field gradients (8 atoms, 1,944 k-points): 43 s on 4 vCPUs (AMD EPYC).", "Our DFT code, r²SCAN single point (8 atoms, 968 k-points): 29 s on 4 vCPUs (AMD EPYC).", "Together these used 10 vCPU-minutes."]}}